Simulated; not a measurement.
{"formula": "CdZnTe2", "space_group": "Cm", "property": "point defect", "of": {"defect": "Mn on Zn's site", "site": ["Zn", "2a", 0.4921, 0, 0.4873]}, "method": {"name": "r²SCAN+rVV10 supercell at one k-point, searched from several starting structures in PBEsol, corrected for its size, and set against HSE06's band edges", "program": "VASP 6.6.1, with our DFT code for the band edges and the permittivity, and pydefect 0.10.1 for the correction", "known_error": "Twenty-nine levels of Ti to Cu, nearly all in tetrahedral semiconductors, were 0.2 eV from measured ones on average, but both in gaps of over 3.5 eV were 0.8 too high; formation energies were 0.5 eV off for Schottky and Frenkel pairs, nearly all in halides, and a like calculation of neutral oxygen vacancies was 0.8 eV off."}, "notes": ["Charges from +3 to −1 were calculated, in a supercell of 48 atoms whose images lie 10.6 Å apart. There, at one mean-value k-point, away from Γ, VASP relaxed 26 defect structures with PBEsol, and then, with r²SCAN+rVV10, the best at each charge that the defect held. A relaxation stops, often at its first step in the second functional, once it is predicted to gain under 4 meV more in the first or 8 meV in the second, and that gain is counted. One that runs out of steps may have up to 50 meV left. The size correction (after Kumagai and Oba) uses a static permittivity of 10.0 to 10.6 by axis. Of two sites it is on the one that is lowest at a charge of +3, by 0.18 eV in PBEsol. Its other charges were started only there, and on another site its levels may differ.", "Where Mn has a partly filled d or f shell, its levels are less sure, since r²SCAN misplaces such a shell.", "The remaining notes are on the crystal's structure and ground state.", "The gap in r²SCAN+rVV10 is typically 20 to 30% too narrow, by our tests.", "With spin–orbit coupling a gap in r²SCAN+rVV10 is usually too narrow, so it needn't be nearer the real one than the gap without."], "caution": "Some of these results are doubtful; see the notes after them.", "structure": {"cell": {"a": 16.469, "b": 4.433, "c": 7.714, "beta": 117.39}, "sites": [["Cd", "2a", 0, 0, 0], ["Cd", "2a", 0.2414, 0, 0.9093], ["Zn", "2a", 0.4921, 0, 0.4873], ["Zn", "2a", 0.7496, 0, 0.4172], ["Te", "2a", 0.0501, 0, 0.6985], ["Te", "2a", 0.3097, 0, 0.3185], ["Te", "2a", 0.5676, 0, 0.248], ["Te", "2a", 0.8088, 0, 0.7966]], "relaxed_in": "r²SCAN+rVV10", "starting_structure": "a calculated one from the Alexandria database"}, "values": {"host_band_gap_eV": 1.84, "stable_charges": [0], "transition_levels": [], "formation_energy_with_fermi_level_at_valence_band_top_eV": {"+1": 0.28, "0": 0.0, "-1": 2.49}, "formation_energy_with_fermi_level_in_mid_gap_eV": 0.0, "growth_for_these_energies": {"favours_the_defect": "most", "chemical_potentials_from_elements_at_0_K_eV": {"Mn": -1.06, "Zn": -0.99}, "in_equilibrium_with": ["the phases into which the crystal would decompose, in its place", "solid ZnTe from the Materials Project", "solid MnTe from our own calculations"]}, "unpaired_electrons": {"0": 5}}, "ground_state": {"method": "r²SCAN+rVV10", "program": "our DFT code", "energy_above_hull_meV_per_atom": 19, "magnetic_order": "none"}, "notes_on_the_results": {"notes": ["Aligned by the mean electrostatic potential, HSE06's valence-band top lies 0.23 eV below r²SCAN+rVV10's, and its conduction-band bottom 0.21 eV above r²SCAN+rVV10's, whose gap is 1.40 eV with the supercell's settings. These values leave out spin–orbit coupling, which narrows the ground state's gap by 0.25 eV. Unless it is said below, a deep level stays put while those edges move, so its depth changes by that edge's shift.", "The defect is neutral at every Fermi level, with no level in the gap. No positive state was found to be stable in the gap (though the crossing (+1/0) lies only 0.28 eV inside the valence band).", "At a charge of 0, with five unpaired electrons and 97% of the atoms' spin on one Mn, it has 4 Te at 2.73 Å, where Zn had 4 Te at 2.66 Å.", "These energies put the crystal 19 meV per atom above its competing phases of other formulas, which is within the functional's error, so it is taken as level with them, which narrows the chemical potentials' range or fixes them.", "With the Fermi level at the valence-band top, the formation energy is 3.45 eV at a charge of +3 and 1.97 eV at +2. By these runs those charges are never stable, and in a larger cell the defect may not keep them.", "Elemental Mn is taken as antiferromagnetic, body-centred cubic δ-Mn. That came out below α-Mn, the real form at room temperature, in the collinear magnetic orders that we calculated.", "At a charge of +1, where it isn't stable, the last carriers may be the band's own, which only so small a cell holds near the defect. Only the nearest neighbours are listed, so longer bonds may be left out.", "The remaining notes are on the crystal's structure and ground state.", "Another structure of this formula, one from the Materials Project in space group I-42d, lies 15 meV per atom below the crystal."]}, "run_times": {"this_property": ["Our DFT code, r²SCAN single point, 2 runs (8 atoms): 11 s (45 k-points) and 26 s (160 k-points) on 4 vCPUs (AMD EPYC).", "Our DFT code, r²SCAN single point with band energies, 2 runs (8 atoms, 45 k-points): 12 s (bands at 5 k-points) and 32 s (bands at 92 k-points) on 4 vCPUs (AMD EPYC).", "Our DFT code, HSE06 single point (8 atoms, 72 k-points): 2.5 min on 16 vCPUs (AMD EPYC).", "Our DFT code, r²SCAN single point with band energies (8 atoms, 80 k-points, bands at 4 k-points): 19 s on 4 vCPUs (AMD EPYC).", "Our DFT code, r²SCAN DFPT Γ-point phonons, permittivity and Born charges with their ground state (8 atoms, 96 k-points, 450-point k-mesh for the density and further k-points of its own for the field's response): 2.1 min on 16 vCPUs (AMD EPYC).", "pydefect, finite-size charge corrections, 28 runs: 2 to 3 s each on 4 vCPUs (AMD EPYC), summing to 67 s.", "Its runs, timed or not, include those on the perfect crystal, and any on an element, but not those behind its hull of competing phases."]}}